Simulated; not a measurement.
{"formula": "SrMn3(BO3)4", "space_group": "C2", "property": "electric field gradients and quadrupole couplings", "method": {"name": "r²SCAN+U (U = 1.7 eV on Mn)", "program": "dft", "known_error": "In our tests on 74 crystals, none a known magnet or with a U, 83 quadrupole couplings lay typically 10% from the measured ones, but small ones can be far off, and in four salts with nearly degenerate d orbitals Fe's Mössbauer splittings were mostly 1.6 to 3 times too large."}, "notes": ["The gradients are for atoms at rest. Vzz is the tensor's principal value of largest size. A coupling is the size of eQVzz/h, for the isotope's tabulated quadrupole moment Q (Stone, IAEA, INDC(NDS)-0833, 2021). A site's number counts its element's sites in the structure's order.", "The gradients are those of the magnetic state, whose order, uneven filling of the orbitals or slight distortion can give a site a gradient or an asymmetry that the structure's symmetry forbids. Where it makes a site's atoms differ, the largest is given. An NQR line leaves out the hyperfine field of that order, which would split it.", "The remaining notes are on the crystal's structure and ground state.", "In our tests on oxides, the gap in r²SCAN with a U missed measured ones by 0.5 eV on average, and was about as often too wide as too narrow.", "r²SCAN+U can choose the wrong magnetic order, or give one to a crystal that really has none.", "With a U, an order of the d orbitals can distort a crystal far more than it really does."], "caution": "Some of these results are doubtful; see the notes after them.", "structure": {"cell": {"a": 7.526, "b": 9.411, "c": 6.137, "beta": 112.63}, "sites": [["Sr", "2a", 0, 0, 0], ["Mn", "2a", 0, 0.4336, 0], ["Mn", "4c", 0.2196, 0.7619, 0.5458], ["B", "2b", 0, 0.0449, 0.5], ["B", "2b", 0, 0.4831, 0.5], ["B", "4c", 0.2174, 0.7124, 0.0582], ["O", "2b", 0, 0.6274, 0.5], ["O", "2b", 0, 0.8955, 0.5], ["O", "4c", 0.0615, 0.4093, 0.3455], ["O", "4c", 0.1099, 0.1097, 0.3986], ["O", "4c", 0.1747, 0.7898, 0.216], ["O", "4c", 0.1915, 0.5682, 0.0273], ["O", "4c", 0.198, 0.2792, 0.083]], "relaxed_in": "r²SCAN+U (U = 1.7 eV on Mn)", "starting_structure": "a calculated one from the Alexandria database"}, "values": {"sites": {"Sr": {"Vzz_1e21_V_per_m2": -4.34, "asymmetry": 0.25, "isotope": "87Sr", "quadrupole_coupling_size_MHz": 32.0, "highest_NQR_line_MHz": 5.31}, "Mn1": {"Vzz_1e21_V_per_m2": -1.38, "asymmetry": 0.14, "isotope": "55Mn", "quadrupole_coupling_size_MHz": 11.0, "highest_NQR_line_MHz": 3.28}, "Mn2": {"Vzz_1e21_V_per_m2": 9.32, "asymmetry": 0.36, "isotope": "55Mn", "quadrupole_coupling_size_MHz": 74.4, "highest_NQR_line_MHz": 21.8}, "B1": {"Vzz_1e21_V_per_m2": 2.57, "asymmetry": 0.2, "Vzz_axis": "at 87° to its shortest bond (to O)", "isotope": "11B", "quadrupole_coupling_size_MHz": 2.53, "highest_NQR_line_MHz": 1.27}, "B2": {"Vzz_1e21_V_per_m2": 2.79, "asymmetry": 0.08, "Vzz_axis": "at 90° to its shortest bond (to O)", "isotope": "11B", "quadrupole_coupling_size_MHz": 2.74, "highest_NQR_line_MHz": 1.37}, "B3": {"Vzz_1e21_V_per_m2": 2.63, "asymmetry": 0.23, "Vzz_axis": "at 88° to its shortest bond (to O)", "isotope": "11B", "quadrupole_coupling_size_MHz": 2.58, "highest_NQR_line_MHz": 1.3}, "O1": {"Vzz_1e21_V_per_m2": -8.45, "asymmetry": 0.31, "isotope": "17O", "quadrupole_coupling_size_MHz": 5.23, "highest_NQR_line_MHz": 1.54}, "O2": {"Vzz_1e21_V_per_m2": -7.65, "asymmetry": 0.49, "isotope": "17O", "quadrupole_coupling_size_MHz": 4.74, "highest_NQR_line_MHz": 1.36}, "O3": {"Vzz_1e21_V_per_m2": -9.28, "asymmetry": 0.43, "isotope": "17O", "quadrupole_coupling_size_MHz": 5.74, "highest_NQR_line_MHz": 1.67}, "O4": {"Vzz_1e21_V_per_m2": 8.58, "asymmetry": 0.67, "isotope": "17O", "quadrupole_coupling_size_MHz": 5.31, "highest_NQR_line_MHz": 1.49}, "O5": {"Vzz_1e21_V_per_m2": 6.87, "asymmetry": 0.94, "isotope": "17O", "quadrupole_coupling_size_MHz": 4.25, "highest_NQR_line_MHz": 1.14}, "O6": {"Vzz_1e21_V_per_m2": 8.85, "asymmetry": 0.63, "isotope": "17O", "quadrupole_coupling_size_MHz": 5.48, "highest_NQR_line_MHz": 1.54}, "O7": {"Vzz_1e21_V_per_m2": -7.45, "asymmetry": 0.51, "isotope": "17O", "quadrupole_coupling_size_MHz": 4.61, "highest_NQR_line_MHz": 1.32}}}, "ground_state": {"method": "r²SCAN+U", "program": "dft", "energy_above_hull_meV_per_atom": 62, "magnetic_order": "ferromagnetic"}, "notes_on_the_results": {"notes": ["By Löwdin's projections, B1's p orbital along the axis of Vzz holds 0.52 electrons, and the two across it 0.63 each on average; B2's p orbital along the axis of Vzz holds 0.50 electrons, and the two across it 0.63 each on average; B3's p orbital along the axis of Vzz holds 0.52 electrons, and the two across it 0.64 each on average. These counts move charge from anions to cations, so they compare only between sites with like neighbours, and to about 0.03 electron. In our tests an imbalance of under 0.2 electron followed the gradient poorly.", "Where the asymmetry is near 1, Vzz's sign and axis say little.", "The remaining notes are on the crystal's structure and ground state.", "The crystal's relaxation began in space group R32 with 20 atoms in the primitive cell, and didn't keep that symmetry.", "The gap depends on the magnetic order: on the k-points of the final runs in r²SCAN+U, an order with opposed spins at +6.1 meV per Mn has a gap of about 0.4 eV, where the given order has none.", "The electrons with a U may settle in several states, and this is the lowest that a search found in this cell."]}, "run_times": {"this_property": ["r²SCAN+U single point with electric field gradients, 2 runs (40 atoms, spin-polarised): 2.6 min (147 k-points) and 4.0 min (288 k-points) on 16 vCPUs (AMD EPYC).", "r²SCAN+U single point (40 atoms, 256 k-points, spin-polarised): 4.4 min on 16 vCPUs (AMD EPYC).", "Together these used 3.0 vCPU-hours."]}}